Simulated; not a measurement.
{"formula": "Y2Mn3Ge5", "space_group": "Ibam", "property": "relaxed structure and formation energy", "method": {"name": "r²SCAN", "program": "dft", "known_error": "On magnetic metals in our tests, it missed measured formation enthalpies by 0.08 eV per atom and volumes by 2% on average. Its competing phases and elements may have used any of our builds. Put on one zero, their energies agreed within 0.13 meV per atom in nine of ten, but about one magnetic run in fifty ended in another state."}, "notes": ["A learned potential took the relaxation's first steps, and DFT finished it. No distortion of lower symmetry was looked for, except any that an order of spins or orbitals brings, so the crystal may be unstable against one.", "The hull is built from a list of measured and predicted phases of these elements, in the same method. Most of those were relaxed by a learned potential and then loosely by DFT, which in a few left the potential's cell as it was.", "In our tests the cohesive energies of 22 transition metals missed by 0.4 eV per atom on average, and a compound carries its elements' errors in proportion.", "The states at the Fermi level are averaged over about 0.1 eV.", "A label such as Mn1 counts that element's sites, in the structure's order.", "The formation energy is relative to hcp Y (ferromagnetic in r²SCAN, unlike the real metal; the moments lower that metal by about 40 meV per Y atom), antiferromagnetic δ-Mn (lower in r²SCAN than its usual form) and diamond Ge.", "Our list of phases has no other structure of this formula, so none was compared.", "r²SCAN can give a metal moments that are too large, or that the real one lacks, and can choose the wrong order."], "caution": "Some of these results are doubtful; see the notes after them.", "values": {"formation_energy_eV_per_atom": -0.453, "energy_above_hull_meV_per_atom": 92, "cohesive_energy_eV_per_atom": 4.19, "band_gap_eV": 0.0, "states_at_fermi_level_per_eV_per_atom": 0.47, "unenhanced_sommerfeld_coefficient_mJ_per_K2_per_mol_of_atoms": 1.11, "density_g_per_cm3": 6.58, "volume_Å3_per_atom": 17.8, "magnetic_order": "antiferromagnetic", "kind_of_order_is_decided_in_this_method": false, "net_moment_μB_per_formula_unit": 0.0, "dimensions_of_bonding": 3, "is_polar": false, "nearest_neighbours_Å": {"Mn–Ge": 2.39, "Y–Ge": 2.97}, "neighbours": {"Y": "10 Ge at 2.97 to 3.34 Å and 4 Mn (1 at 3.19, 1 at 3.23 and 2 at 3.27 Å)", "Mn1": "6 Ge (2 at 2.59 and 4 at 2.61 Å) and 2 Mn at 2.91 Å", "Mn2": "5 Ge (1 at 2.39 and 4 at 2.45 Å) and 4 Y (1 at 3.19, 1 at 3.23 and 2 at 3.27 Å)", "Ge1": "4 Mn at 2.45 Å, 2 Ge at 2.91 Å and 4 Y at 3.23 Å", "Ge2": "3 Mn (2 at 2.45 and 1 at 2.59 Å), 4 Ge (2 at 2.73 and 2 at 2.91 Å) and 4 Y (2 at 3.15 and 2 at 3.34 Å)", "Ge3": "3 Mn (1 at 2.39 and 2 at 2.61 Å), 2 Ge at 2.73 Å and 4 Y (1 at 2.97, 2 at 3.06 and 1 at 3.34 Å)"}, "lowest_mixture_of_other_formulas": [{"formula": "YMn2Ge2", "space_group": "I4/mmm", "share_of_atoms": 0.7, "formation_energy_eV_per_atom": -0.588, "structure_is_from": "the Materials Project"}, {"formula": "Y3MnGe6", "space_group": "Cmcm", "share_of_atoms": 0.2, "formation_energy_eV_per_atom": -0.669, "structure_is_from": "our own calculations"}, {"formula": "Ge", "share_of_atoms": 0.1}], "energy_above_that_mixture_meV_per_atom": 92}, "structure": {"cell": {"a": 9.967, "b": 12.297, "c": 5.81}, "sites": [["Y", "8j", 0.2351, 0.3637, 0], ["Mn", "4a", 0, 0, 0.25], ["Mn", "8j", 0.0846, 0.6451, 0], ["Ge", "4b", 0.5, 0, 0.25], ["Ge", "8g", 0, 0.2103, 0.25], ["Ge", "8j", 0.1834, 0.0956, 0]], "relaxed_in": "r²SCAN", "before_relaxation": {"source": "a guess, made by putting other elements into another crystal's structure, and relaxing or resizing it with learned potentials", "space_group": "Ibam", "cell": {"a": 9.931, "b": 12.545, "c": 5.783}, "sites": [["Y", "8j", 0.2369, 0.3657, 0], ["Mn", "4a", 0, 0, 0.25], ["Mn", "8j", 0.0843, 0.6437, 0], ["Ge", "4b", 0.5, 0, 0.25], ["Ge", "8g", 0, 0.2113, 0.25], ["Ge", "8j", 0.1805, 0.0964, 0]]}}, "notes_on_the_results": {"notes": ["The relaxed crystal is itself among the listed phases, one built by analogy with a form of Y₂Co₃Ge₅.", "The magnetic order is undecided, since the lowest states are too close to rank with confidence.", "In its magnetic order, a distortion strains the crystal by up to 0.8% and shifts atoms by up to 0.08 Å, which is averaged out in the structure that is given."]}, "run_times": {"relaxation_and_ground_state": ["The learned potential PET-OMat, first guess at the structure, which DFT may not use (20 atoms): 9 s on 4 vCPUs (AMD EPYC).", "r²SCAN single point (20 atoms, 32 k-points, spin-polarised): 37 s on 4 vCPUs (Intel Xeon).", "r²SCAN single point, 29 runs (spin-polarised): from 16 s (20 atoms, 144 k-points, light settings) to 2.8 min (40 atoms, 72 k-points, light settings) on 16 vCPUs, summing to 27 min.", "r²SCAN relaxation, 6 runs (spin-polarised): from 19 s (20 atoms, 135 k-points, 6 steps) to 5.4 min (40 atoms, 60 k-points, 6 steps) on 16 vCPUs, summing to 11 min.", "r²SCAN single point with band energies (40 atoms, 144 k-points, bands at 194 k-points, spin-polarised): 6.5 min on 16 vCPUs (Intel Xeon).", "Together these used 12 vCPU-hours."]}}